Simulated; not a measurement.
{"formula": "Zr4Ru3Rh", "space_group": "Pmmm", "property": "relaxed structure and formation energy", "method": {"name": "r²SCAN", "program": "dft", "known_error": "On alloys and other crystals with few anions or none in our tests, it missed measured formation enthalpies by 0.05 eV per atom and volumes by 1.5% on average. Its competing phases and elements may have used any of our builds. Put on one zero, their energies agreed within 0.13 meV per atom in nine of ten, but about one magnetic run in fifty ended in another state."}, "notes": ["A learned potential took the relaxation's first steps, and DFT finished it. No distortion of lower symmetry was looked for, except any that an order of spins or orbitals brings, so the crystal may be unstable against one.", "The hull is built from a list of measured and predicted phases of these elements, in the same method. Most of those were relaxed by a learned potential and then loosely by DFT, which in a few left the potential's cell as it was.", "In our tests the cohesive energies of 22 transition metals missed by 0.4 eV per atom on average, and a compound carries its elements' errors in proportion.", "The states at the Fermi level are averaged over about 0.1 eV.", "A label such as Zr1 counts that element's sites, in the structure's order.", "The formation energy is relative to ω-Zr (lower in r²SCAN than its usual form), hcp Ru and fcc Rh.", "Our list of phases has no other structure of this formula, so none was compared."], "values": {"formation_energy_eV_per_atom": -0.732, "energy_above_hull_meV_per_atom": 25, "cohesive_energy_eV_per_atom": 6.62, "band_gap_eV": 0.0, "states_at_fermi_level_per_eV_per_atom": 0.51, "unenhanced_sommerfeld_coefficient_mJ_per_K2_per_mol_of_atoms": 1.2, "density_g_per_cm3": 9.2, "volume_Å3_per_atom": 17.39, "magnetic_order": "none", "dimensions_of_bonding": 3, "is_polar": false, "nearest_neighbours_Å": {"Zr–Ru": 2.81, "Zr–Rh": 2.83}, "neighbours": {"Zr1": "8 Ru (4 at 2.83 and 4 at 2.84 Å) and 6 Zr (4 at 3.24 and 2 at 3.28 Å)", "Zr2": "4 Ru at 2.82 Å, 4 Rh at 2.83 Å and 6 Zr at 3.28 Å", "Zr3": "6 Ru (2 at 2.81 and 4 at 2.83 Å), 2 Rh at 2.85 Å and 6 Zr (2 at 3.24 and 4 at 3.28 Å)", "Ru1": "8 Zr (4 at 2.81 and 4 at 2.83 Å) and 6 Ru (4 at 3.27 and 2 at 3.28 Å)", "Ru2": "8 Zr (2 at 2.82, 4 at 2.83 and 2 at 2.84 Å), 2 Rh at 3.25 Å and 4 Ru (2 at 3.27 and 2 at 3.28 Å)", "Rh": "8 Zr (4 at 2.83 and 4 at 2.85 Å), 4 Ru at 3.25 Å and 2 Rh at 3.28 Å"}, "lowest_mixture_of_other_formulas": [{"formula": "ZrRu", "space_group": "Pm-3m", "share_of_atoms": 0.75, "formation_energy_eV_per_atom": -0.72, "structure_is_from": "the Materials Project"}, {"formula": "ZrRh", "space_group": "Pnma", "share_of_atoms": 0.25, "formation_energy_eV_per_atom": -0.871, "structure_is_from": "the Materials Project"}], "energy_above_that_mixture_meV_per_atom": 25}, "structure": {"cell": {"a": 3.277, "b": 4.609, "c": 9.214}, "sites": [["Zr", "1a", 0, 0, 0], ["Zr", "1c", 0, 0, 0.5], ["Zr", "2r", 0, 0.5, 0.2474], ["Ru", "1f", 0.5, 0.5, 0], ["Ru", "2s", 0.5, 0, 0.2511], ["Rh", "1h", 0.5, 0.5, 0.5]], "relaxed_in": "r²SCAN", "before_relaxation": {"source": "a calculated one from the Alexandria database", "space_group": "Pmmm", "cell": {"a": 3.276, "b": 4.649, "c": 9.289}, "sites": [["Zr", "1a", 0, 0, 0], ["Zr", "1c", 0, 0, 0.5], ["Zr", "2r", 0, 0.5, 0.2477], ["Ru", "1f", 0.5, 0.5, 0], ["Ru", "2s", 0.5, 0, 0.2504], ["Rh", "1h", 0.5, 0.5, 0.5]]}}, "notes_on_the_results": {"notes": ["No lower state came from starting with parallel or opposed spins."]}, "run_times": {"relaxation_and_ground_state": ["The learned potential PET-MAD, first guess at the structure, which DFT may not use (8 atoms): 12 s on 4 vCPUs (AMD EPYC).", "r²SCAN single point, 9 runs (8 atoms): from 6 s (240 k-points, light settings) to 21 s (240 k-points, spin-polarised, light settings) on 4 vCPUs, summing to 2.1 min.", "r²SCAN single point, 5 runs (16 atoms, spin-polarised, light settings): from 11 s (135 k-points) to 16 s (120 k-points) on 16 vCPUs (AMD EPYC), summing to 69 s.", "r²SCAN relaxation (8 atoms, 252 k-points, 5 steps): 7 s on 16 vCPUs (AMD EPYC).", "r²SCAN single point with band energies (8 atoms, 288 k-points, bands at 269 k-points): 11 s on 16 vCPUs (AMD EPYC).", "Together these used 32 vCPU-minutes."]}}